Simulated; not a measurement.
{"formula": "KH2PO2", "space_group": "C2/c", "property": "surface energy and band edges", "of": {"face": "(1 1 0)", "termination": "H, with HPO at 1.24 Å beneath it as cut"}, "method": {"name": "r²SCAN on a slab, with HSE06 for the band edges that are marked so", "program": "dft", "known_error": "In our tests on ten faces, ionisation energies were on average 0.4 eV off in HSE06 and 0.8 in r²SCAN, and up to 1.1 and 1.7 too low (MgO), and seven faces' affinities 0.3 and 0.4 eV off on average, and up to 0.9 and 1.2; the surface energy is untested."}, "notes": ["The cut isn't flat, but goes round some atoms.", "The slab is bare and stoichiometric. A learned potential (PET-OMat) chose its cut and starting positions, from which r²SCAN relaxed it, with its middle held. A reconstruction may have been missed.", "The remaining notes are on the crystal's structure and ground state.", "The gap in r²SCAN is typically 20 to 30% too narrow, by our tests."], "caution": "Some of these results are doubtful; see the notes after them.", "structure": {"cell": {"a": 7.325, "b": 7.235, "c": 7.164, "beta": 117.08}, "sites": [["K", "4e", 0, 0.1428, 0.25], ["H", "8f", 0.1331, 0.4457, 0.9064], ["P", "4e", 0, 0.6781, 0.25], ["O", "8f", 0.1216, 0.2143, 0.6643]], "relaxed_in": "r²SCAN", "starting_structure": "a measured one from the Crystallography Open Database", "slab": {"atoms": 60, "thickness_A": 24.2, "surface_cell": {"a": 5.15, "b": 7.16, "gamma": 108.9}}}, "values": {"surface_energy_J_per_m2": 0.13, "ionisation_energy_eV": 6.45, "electron_affinity_eV": 0.74, "ionisation_energy_hse06_eV": 7.11, "electron_affinity_hse06_eV": 0.38, "tensile_surface_stress_averaged_over_directions_N_per_m": 0.0, "outer_atoms_move_out_from_slab_middle_A": {"H": 0.12}}, "ground_state": {"method": "r²SCAN", "program": "dft", "energy_above_hull_meV_per_atom": 35, "magnetic_order": "none"}, "notes_on_the_results": {"notes": ["The face is weakly bound and r²SCAN lacks long-range dispersion forces, so its surface energy may be too low.", "The cut breaks 5.7 K–H (3.05 Å) and 5.7 K–O (2.75 Å) bonds per nm², besides 11.5 K–H (3.17 Å) contacts, for the two new faces together."]}, "run_times": {"this_property": ["The learned potential PET-OMat, first guess at the structure, which DFT may not use (12 atoms): 12 s on 4 vCPUs (AMD EPYC).", "The learned potential PET-OMat, screening and relaxations of candidate slabs, 3 runs (at most 128 atoms): from 53 s (1 face) to 5.4 min (13 faces) on 16 vCPUs (Intel Xeon), summing to 7.5 min.", "r²SCAN relaxation in a fixed cell, 6 runs (cell with vacuum): from 11 s (36 atoms, 9 k-points, 5 steps) to 24 s (60 atoms, 12 k-points, 4 steps) on 16 vCPUs (AMD EPYC), summing to 1.7 min.", "r²SCAN single point, 4 runs (cell with vacuum): from 9 s (36 atoms, 12 k-points) to 21 s (60 atoms, 12 k-points) on 16 vCPUs (AMD EPYC), summing to 59 s.", "r²SCAN single point, 8 runs: from 6 s (12 atoms, 4×4×4 k-mesh) to 20 s (36 atoms, 4 k-points, cell with vacuum) on 4 vCPUs (AMD EPYC), summing to 1.8 min.", "r²SCAN single point with band energies, 3 runs (cell with vacuum): from 24 s (36 atoms, 16 k-points, bands at 38 k-points) to 39 s (60 atoms, 12 k-points, bands at 29 k-points) on 16 vCPUs (AMD EPYC), summing to 1.7 min.", "r²SCAN single point with band energies (12 atoms, 45 k-points, bands at 1 k-point): 5 s on 4 vCPUs (AMD EPYC).", "HSE06 single point with band energies (12 atoms, 45 k-points, bands at 1 k-point): 8 s on 16 vCPUs (AMD EPYC).", "HSE06 single point, 3 runs (cell with vacuum): from 18 s (24 atoms, 9 k-points) to 35 s (36 atoms, 6 k-points) on 16 vCPUs (AMD EPYC), summing to 75 s.", "Together these used 3.7 vCPU-hours.", "These runs were for 3 cuts of its faces together."]}}